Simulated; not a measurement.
{"formula": "LaIn2", "space_group": "Imma", "property": "pair of antisites", "of": {"defect": "In and La on each other's sites", "charge": 0}, "method": {"name": "r²SCAN supercell, relaxed in a fixed cell", "program": "dft", "known_error": "It wasn't checked against measurement; in our tests larger cells changed it by up to 0.52 eV, and may change it by more where the two atoms aren't neighbours or leave their sites."}, "notes": ["Two nearby atoms of unlike elements, from among In and La, were exchanged in a ferromagnetic supercell of 48 atoms that repeats every 12.0 Å, and all atoms were relaxed in the fixed cell."], "caution": "Some of these results are doubtful; see the notes after them.", "values": {"energy_to_exchange_two_nearby_atoms_eV": 2.39}, "structure": {"cell": {"a": 4.778, "b": 7.75, "c": 9.219}, "sites": [["La", "4e", 0, 0.25, 0.0597], ["In", "8h", 0, 0.0536, 0.6597]], "relaxed_in": "r²SCAN", "starting_structure": "a calculated one from the Materials Project"}, "ground_state": {"method": "r²SCAN", "program": "dft", "energy_above_hull_meV_per_atom": 0, "magnetic_order": "ferromagnetic"}, "notes_on_the_results": {"notes": ["Those differ slightly, which adds to the error of any difference between the runs, and can by itself fail a check.", "The cheapest pair is In–La (3.48 Å), whose exchange takes 2.39 eV.", "The mean distance to the atoms that were nearest to each site goes from 2.98 to 3.22 Å with La on In's site (4 In, which end at 3.11 to 3.34 Å) and from 3.48 to 3.53 Å with In on La's site (1 La and 9 In, which end at 3.11 to 4.66 Å). Those atoms are each site's nearest before the swap, and needn't be so afterwards. The distances that shorten by 0.4 Å or more, to under 3.6 Å, are 1 In–La from 3.50 to 3.09 Å, 1 In–La from 4.21 to 3.55 Å and 1 In–La from 3.99 to 3.59 Å. In all, 2 In and 1 La move by 0.7 to 1.1 Å.", "It changes the crystal's net moment by −2.72 μB.", "One In lies 7.0 Å away, about as far as the supercell reaches, yet its bond to one La, which is 4.0 Å from the defect, goes from 3.48 to 3.62 Å. So the distortion may be that of the defect and its copies together, and a lone one's may differ. A learned potential (PET-OMat) gave DFT its first guesses, and found no other low minimum by pushing the atoms around this pair, leaving aside any in which it goes back. Also relaxed: another In–La (3.48 Å), 0.35 eV higher; In–La (3.50 Å), 0.60 eV higher; In–La (3.99 Å), 0.83 eV higher. Part of that comparison is only on the relaxation's coarser k-points.", "The remaining notes are on the crystal's structure and ground state.", "Learned potentials relaxed some other structures of this formula and put them higher, and DFT didn't calculate them, so one may still be lower.", "DFT often gives a metal weak moments that the real one lacks, so this one's may not be real."]}, "run_times": {"this_property": ["The learned potential PET-OMat, relaxations of a supercell with an antisite pair, 2 runs (48 atoms): 28 s (3 defect positions) and 28 s (1 defect position) on 16 vCPUs (AMD EPYC).", "r²SCAN relaxation in a fixed cell, 4 runs (48 atoms, 16 k-points, spin-polarised): from 2.8 min (4 steps) to 12 min (15 steps) on 16 vCPUs (AMD EPYC), summing to 24 min.", "r²SCAN single point (6 atoms, 1,000 k-points, spin-polarised): 81 s on 16 vCPUs (AMD EPYC).", "r²SCAN single point (6 atoms, 128 k-points, spin-polarised): 36 s on 4 vCPUs (AMD EPYC).", "r²SCAN single point (48 atoms, 5×5×5 k-mesh, spin-polarised): 11 min on 32 vCPUs (AMD EPYC).", "r²SCAN relaxation in a fixed cell, 2 runs (48 atoms, 16 k-points, spin-polarised, 5 steps): 10 to 15 min each on 16 vCPUs (Intel Xeon).", "r²SCAN single point (48 atoms, 5×5×5 k-mesh, spin-polarised): 33 min on 32 vCPUs (Intel Xeon).", "Together these used 37 vCPU-hours.", "Its runs, timed or not, include those on the perfect crystal."]}}